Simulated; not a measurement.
{"material": "amorphous Co₈₂Nb₁₈", "nominal_atomic_percent": {"Co": 82.0, "Nb": 18.0}, "how_its_cells_were_made": "The learned potential PET-OMat-S 1.0 cooled 4 melts of about 100 atoms (starting temperature 1800 to 1900 K) at 14 to 42 K/ps, with its pressure corrected to DFT's, to 45% of their starting temperature, and then to 300 K in a few ps. VASP, in r²SCAN at one k-point, with collinear spin from a ferromagnetic start, then relaxed each glass's atoms and volume at 0 K. So fast a quench leaves more disorder than a real glass has, and the composition may really crystallise or unmix.", "cell": "Number 2 of 4. One cell's values scatter about the glass's.", "atoms_in_the_cell": {"Co": 82, "Nb": 18}, "structure": {"method": "A learned potential's quench, relaxed in r²SCAN by VASP.", "cubic_cell_side_angstrom": 10.674, "positions_angstrom": {"Co": [[8.1, 3.8, 3.86], [9.44, 2.24, 5.38], [8.34, 8.14, 6.06], [5.16, 9.59, 3.45], [5.84, 5.42, 4.45], [0.46, 9.68, 3.95], [1.19, 10.01, 8.38], [1.73, 6.01, 4.45], [1.08, 2.76, 6.58], [1.26, 0.05, 10.53], [1.0, 6.68, 6.5], [10.14, 2.85, 3.11], [2.99, 10.2, 3.91], [0.24, 9.05, 6.3], [3.7, 6.63, 5.88], [3.5, 1.85, 4.12], [1.16, 8.32, 10.56], [4.01, 9.85, 7.92], [6.34, 4.2, 0.37], [2.04, 8.29, 4.99], [8.1, 6.16, 4.6], [10.52, 5.27, 3.03], [9.68, 7.4, 0.37], [3.38, 2.69, 6.24], [9.08, 9.65, 7.67], [4.81, 9.08, 1.21], [0.52, 4.84, 7.84], [10.43, 9.72, 1.51], [7.5, 10.29, 9.26], [6.64, 0.32, 2.54], [3.13, 1.29, 8.21], [1.59, 3.48, 4.07], [1.01, 3.72, 1.56], [5.99, 0.48, 0.35], [2.3, 5.35, 2.4], [9.54, 0.88, 9.04], [7.86, 2.43, 1.77], [6.95, 10.04, 4.9], [8.86, 6.77, 2.39], [0.91, 1.94, 8.76], [4.7, 4.87, 9.06], [2.78, 3.6, 8.48], [7.58, 6.31, 0.23], [6.57, 6.43, 6.67], [4.81, 4.81, 6.75], [2.31, 10.64, 6.18], [8.38, 0.35, 0.64], [0.81, 5.93, 0.46], [3.21, 3.16, 2.08], [9.47, 5.41, 9.39], [7.58, 3.98, 6.18], [3.73, 4.44, 4.3], [10.24, 7.32, 4.73], [3.25, 8.56, 9.76], [4.85, 7.41, 7.94], [9.01, 6.02, 7.01], [2.27, 2.22, 0.01], [10.54, 0.8, 6.96], [4.27, 8.91, 5.74], [6.38, 9.29, 7.18], [2.94, 7.08, 0.96], [9.21, 10.43, 5.4], [8.47, 8.68, 3.64], [0.69, 3.96, 9.9], [5.57, 9.1, 9.59], [7.28, 1.67, 4.48], [6.17, 7.83, 4.88], [3.0, 4.66, 0.19], [2.5, 9.47, 1.61], [6.33, 7.27, 2.58], [4.12, 0.76, 1.92], [5.61, 3.09, 5.25], [9.41, 3.2, 7.83], [3.68, 0.11, 10.32], [5.42, 2.79, 7.72], [9.71, 9.49, 10.01], [2.42, 8.31, 7.35], [5.57, 0.71, 8.63], [2.34, 4.75, 6.3], [7.07, 5.12, 2.4], [4.65, 5.21, 2.1], [0.84, 1.25, 4.76]], "Nb": [[2.55, 6.22, 8.88], [9.12, 4.49, 0.97], [7.63, 1.34, 7.03], [7.51, 8.84, 1.07], [10.28, 1.86, 0.5], [9.19, 0.55, 3.07], [7.6, 2.31, 9.88], [0.83, 7.63, 2.48], [10.57, 7.49, 8.55], [10.23, 4.6, 5.43], [5.6, 2.82, 2.71], [1.5, 1.12, 2.37], [4.65, 2.62, 10.31], [7.16, 4.78, 8.63], [5.25, 6.69, 0.02], [7.7, 7.69, 8.85], [4.97, 0.68, 5.87], [3.89, 7.35, 3.36]]}}, "density": {"method": "The volume that VASP's r²SCAN gave after the learned potential's quench.", "known_error": "Against 31 measured amorphous metals it was 3% high on average, and its root-mean-square error in a change was 9%.", "g_per_cm3": 8.88}}